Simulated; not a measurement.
{"formula": "Cr5Te8", "space_group": "P-3m1", "property": "relaxed structure and formation energy", "method": {"name": "r²SCAN+rVV10", "program": "dft"}, "notes": ["A learned potential took the relaxation's first steps, and DFT finished it. No distortion of lower symmetry was looked for, except any that an order of spins or orbitals brings, so the crystal may be unstable against one.", "The values with spin–orbit coupling rest on a further run, with no atom moved and the spins started along c. All the others leave it out.", "The hull is built from a list of measured and predicted phases of these elements, in the same method. Most of those were relaxed by a learned potential and then loosely by DFT, which in a few left the potential's cell as it was.", "In our tests the cohesive energies of 22 transition metals missed by 0.4 eV per atom on average, and a compound carries its elements' errors in proportion.", "The states at the Fermi level are averaged over about 0.1 eV.", "A label such as Cr1 counts that element's sites, in the structure's order.", "The formation energy is relative to antiferromagnetic bcc Cr and trigonal Te.", "The relaxed crystal is itself among the listed phases, one from the Materials Project.", "r²SCAN+rVV10 can give a metal moments that are too large, or that the real one lacks, and can choose the wrong order.", "r²SCAN's large moments on Cr made several metals' volumes over 5% too large in our tests."], "values": {"formation_energy_eV_per_atom": -0.429, "energy_above_hull_meV_per_atom": 12, "cohesive_energy_eV_per_atom": 3.41, "band_gap_eV": 0.0, "states_at_fermi_level_per_eV_per_atom": 0.32, "unenhanced_sommerfeld_coefficient_mJ_per_K2_per_mol_of_atoms": 0.74, "density_g_per_cm3": 6.46, "volume_Å3_per_atom": 25.33, "magnetic_order": "ferromagnetic", "kind_of_order_is_decided_in_this_method": true, "net_moment_μB_per_formula_unit": 14.48, "formation_energy_with_spin_orbit_eV_per_atom": -0.429, "band_gap_with_spin_orbit_eV": 0.0, "states_at_fermi_level_with_spin_orbit_per_eV_per_atom": 0.31, "dimensions_of_bonding": 3, "is_polar": false, "nearest_neighbours_Å": {"Cr–Te": 2.71}, "neighbours": {"Cr1": "6 Te at 2.75 Å and 2 Cr at 3.09 Å [CrTe₆ octahedron]", "Cr2": "6 Te at 2.76 Å and 2 Cr at 3.09 Å [CrTe₆ octahedron]", "Cr3": "6 Te (2 at 2.71 and 4 at 2.73 Å) [CrTe₆ octahedron]", "Te1": "3 Cr at 2.71 Å", "Te2": "4 Cr (2 at 2.73, 1 at 2.75 and 1 at 2.76 Å)"}, "lowest_mixture_of_other_formulas": [{"formula": "Cr2Te3", "space_group": "P-31c", "share_of_atoms": 0.897, "formation_energy_eV_per_atom": -0.454, "structure_is_from": "the Materials Project"}, {"formula": "CrTe3", "space_group": "P2_1/c", "share_of_atoms": 0.103, "formation_energy_eV_per_atom": -0.285, "structure_is_from": "the Materials Project"}], "energy_above_that_mixture_meV_per_atom": 8}, "measured": ["Measured on CrTe1.6 (alloy, C2/m): saturation moment per atom 0.9231 μB (saturation magnetization)."], "structure": {"cell": {"a": 7.844, "c": 6.18}, "sites": [["Cr", "1a", 0, 0, 0], ["Cr", "1b", 0, 0, 0.5], ["Cr", "3e", 0.5, 0, 0], ["Te", "2d", "1/3", "2/3", 0.2418], ["Te", "6i", 0.1677, 0.8323, 0.7517]], "relaxed_in": "r²SCAN+rVV10", "before_relaxation": {"source": "a calculated one from the Alexandria database", "space_group": "P-3m1", "cell": {"a": 7.877, "c": 6.154}, "sites": [["Cr", "1a", 0, 0, 0], ["Cr", "1b", 0, 0, 0.5], ["Cr", "3e", 0.5, 0, 0], ["Te", "2d", "1/3", "2/3", 0.2411], ["Te", "6i", 0.1676, 0.8324, 0.7515]]}}, "notes_on_the_results": {"notes": ["Through its 6 Te, Cr1 shares faces with 2 Cr, and edges with 6 Cr. Through its 6 Te, Cr2 shares faces with 2 Cr, and corners with 12 Cr (Cr–Te–Cr 131°). Through its 6 Te, Cr3 shares edges with 6 Cr, and corners with 4 Cr (Cr–Te–Cr 131°).", "The crystal lies 12 meV per atom above another structure of this formula, one from the Materials Project in space group C2/m. That structure has a formation energy of −0.442 eV per atom and 25.3 Å³ per atom, and is listed with 13 atoms in its primitive cell. On its own mesh of k-points, that structure's gap is zero in r²SCAN+rVV10 (a full calculation may find another magnetic order, and a gap that differs by about 1 eV)."], "on_the_method": {"known_error": "On compounds with a large volume per atom in our tests, it missed measured formation enthalpies by 0.06 eV per atom and volumes by 1.7% on average. Its competing phases and elements may have used any of our builds. Put on one zero, their energies agreed within 0.13 meV per atom in nine of ten, but about one magnetic run in fifty ended in another state."}}, "run_times": {"relaxation_and_ground_state": ["The learned potential PET-OMat, first guess at the structure, which DFT may not use (13 atoms): 12 s on 4 vCPUs (AMD EPYC).", "r²SCAN+rVV10 single point, 2 runs (13 atoms, 36 k-points, spin-polarised): 24 to 25 s each on 4 vCPUs (Intel Xeon).", "r²SCAN+rVV10 single point, 14 runs (spin-polarised): from 8 s (13 atoms, 175 k-points, light settings) to 2.5 min (26 atoms, 144 k-points, light settings) on 16 vCPUs (Intel Xeon), summing to 7.3 min.", "r²SCAN+rVV10 relaxation, 4 runs (spin-polarised): from 15 s (13 atoms, 144 k-points, 5 steps) to 69 s (26 atoms, 75 k-points, 5 steps) on 16 vCPUs, summing to 2.5 min.", "r²SCAN+rVV10 single point with band energies (13 atoms, 384 k-points, bands at 116 k-points, spin-polarised): 58 s on 16 vCPUs (Intel Xeon).", "r²SCAN+rVV10 single point with density of states (13 atoms, 80 k-points, 640-point k-mesh for the density of states, spin-polarised): 45 s on 16 vCPUs (Intel Xeon).", "r²SCAN+rVV10+SOC single point with density of states (13 atoms, 80 k-points, 640-point k-mesh for the density of states): 65 s on 16 vCPUs (Intel Xeon).", "Together these used 3.4 vCPU-hours."]}}